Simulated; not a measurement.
{"formula": "Pu2RhCu3", "space_group": "R-3m", "property": "Bader charges", "method": {"name": "r²SCAN, with Bader's analysis of the density", "program": "our DFT code", "known_error": "In our tests on over 100 crystals, our DFT code's and VASP's mean charges of an element differed by 0.01 e in the median, and by about 0.3 e at most, in perchlorates, where our DFT code's match a calculation with all the electrons."}, "notes": ["A Bader charge is not an oxidation state: in a salt it's usually smaller, and in an alloy it also counts how the atoms share the space.", "Our own script averages the atoms' charges, and gives any maximum of the density on a bond between two like atoms of a non-metal or metalloid to those atoms.", "Electrons between the atoms, as in an electride, count as an atom's unless the density has a maximum there.", "The values leave out spin–orbit coupling.", "The remaining notes are on the crystal's structure and ground state.", "One compound that might be among its lowest competing phases, Pu₃₁Rh₂₀ (space group I4/mcm, with 102 atoms in its primitive cell), went uncalculated, so the energy above the hull may be too low.", "A partly filled 5f shell has several states in r²SCAN, and a calculation can end in one that is up to 0.1 eV per atom above the lowest, with another gap and another ranking of the magnetic orders. In our tests, r²SCAN's volumes for metals with moments on plutonium ran from 6% too small to 10% too large.", "The ground state's moments on plutonium are the spins alone, without the orbital moments that spin–orbit coupling brings. The real moments on plutonium, and their order, may be quite different, and in many such metals they vanish.", "DFT can miss strong correlation in the 5f bands of plutonium, so the real states at the Fermi level may be quite different.", "r²SCAN can give a metal moments that are too large, or that the real one lacks, and can choose the wrong order."], "caution": "The crystal's structure or ground state is in some doubt; see the notes after the results.", "structure": {"cell": {"a": 5.093, "c": 13.361}, "sites": [["Pu", "6c", 0, 0, 0.3735], ["Rh", "3a", 0, 0, 0], ["Cu", "9d", 0.5, 0, 0.5]], "relaxed_in": "r²SCAN", "starting_structure": "a calculated one from the Alexandria database"}, "values": {"mean_charges_e": {"Pu": 1.0, "Rh": -0.93, "Cu": -0.36}, "mean_basin_volumes_Å3": {"Pu": 19.9, "Rh": 18.4, "Cu": 14.0}}, "ground_state": {"method": "r²SCAN", "program": "our DFT code", "energy_above_hull_meV_per_atom": 7, "magnetic_order": "antiferromagnetic"}, "notes_on_the_results": {"notes": ["The remaining notes are on the crystal's structure and ground state.", "Spin–orbit coupling takes the ground state's density of states at the Fermi level from 0.81 to 1.02 per eV per atom. So large a change may come from a sharp peak, and is then unreliable."]}, "run_times": {"this_property": ["Our DFT code, r²SCAN single point with Bader charges (12 atoms, 450 k-points, spin-polarised): 55 s on 16 vCPUs (AMD EPYC)."]}}